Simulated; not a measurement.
{"formula": "SrLa2O4", "space_group": "Fd-3m", "property": "point defect", "of": {"defect": "Sr on La's site"}, "method": {"name": "HSE06 supercell at one k-point, with the atoms held where r²SCAN left them after a search in PBEsol, and corrected for its size", "program": "VASP 6.6.1, with our DFT code for the band gap and the permittivities, and pydefect 0.10.1 for the correction", "known_error": "This sort of defect wasn't checked systematically, but donors' levels deeper than 0.1 eV were 0.3 eV from measured ones on average, and anion vacancies' 0.5 eV; it binds localised holes less deeply than our study in r²SCAN, by up to 2 eV in the widest gaps."}, "notes": ["Charges from +1 to −1 were calculated, in a supercell of 56 atoms whose images lie 10.3 Å apart. There, at one mean-value k-point, away from Γ, VASP relaxed nine defect structures with PBEsol, and then, with r²SCAN, the best at each charge that the defect held. A relaxation stops, often at its first step in the second functional, once it is predicted to gain under 4 meV more in the first or 8 meV in the second, and that gain is counted. One that runs out of steps may have up to 50 meV left. The size correction (after Kumagai and Oba) uses a static permittivity of 16.8.", "Only the nearest neighbours are listed, so longer bonds may be left out.", "The remaining notes are on the crystal's structure and ground state.", "The gap in r²SCAN is typically 20 to 30% too narrow, by our tests."], "caution": "Some of these results are doubtful; see the notes after them.", "structure": {"origin_choice": 2, "cell": {"a": 10.321}, "sites": [["Sr", "8a", 0.125, 0.125, 0.125], ["La", "16d", 0.5, 0.5, 0.5], ["O", "32e", 0.264, 0.264, 0.264]], "relaxed_in": "r²SCAN", "starting_structure": "a calculated one from the Materials Project"}, "values": {"host_band_gap_eV": 5.14, "stable_charges": [0, -1], "further_charges_may_be_stable": true, "transition_levels": [{"charges": "0/-1", "above_valence_band_eV": null, "below_conduction_band_eV": null}]}, "ground_state": {"method": "r²SCAN", "program": "our DFT code", "energy_above_hull_meV_per_atom": 72, "magnetic_order": "none"}, "notes_on_the_results": {"notes": ["VASP then ran HSE06 on two of the defect's structures and on the perfect cell, with the atoms held. Those are the states that were stable in r²SCAN or might become so, and the hybrid hasn't tested any other charge. The valence-band top is the perfect cell's highest level, moved by r²SCAN's step from its k-point to the true top, and the gap of 5.1 eV is HSE06's by our DFT code.", "As the Fermi level rises through the gap, the defect's charge goes from 0 to −1. (0/−1) isn't settled: at a charge of 0, the study in r²SCAN, with self-interaction taken out, traps its hole, and the hybrid binds it less than that study does, and by under 0.6 eV if at all, on a structure from that study. It isn't known whether the defect can turn positive.", "Counting from the valence-band top, the study from r²SCAN's energies, in the same gap, has (0/−1) at 0.88 eV. That study's energy at a charge of 0 isn't plain r²SCAN's, whose self-interaction tends to spread a carrier. The trapped hole's energy is taken from its orbital, as calculated in the same structure without that carrier.", "At a charge of −1, it has 6 O at 2.55 Å, where La had 6 O at 2.44 Å.", "With self-interaction taken out, the study in r²SCAN traps a hole 0.88 eV from the valence-band top, at a charge of 0. Methods can differ by half an eV or more on such a carrier, even on one structure.", "Much of the conduction-band bottom lies on La, whose 4f levels r²SCAN misplaces, so the defect's levels are less sure than usual.", "These further numbers aren't settled. A state at a charge of 0 isn't counted, since a carrier is bound less than in r²SCAN with its self-interaction taken out. If it is counted, then by HSE06's own states, at 0 and −1, (0/−1) lies 0.56 eV above the valence-band top.", "No starting structure put a second hole into the first one's distortion, so a state with two may lie lower than any here, which would deepen its level or add one.", "HSE06 often makes so wide a gap too narrow, by a few tenths of an eV or, in the widest, by over 2 eV, so levels may lie further from one edge or both than is given, and one just inside the true gap may be missed.", "The remaining notes are on the crystal's structure and ground state.", "Another structure of this formula, one from the Materials Project in space group Pnma, lies 30 meV per atom below the crystal."]}, "run_times": {"this_property": ["Our DFT code, r²SCAN single point (14 atoms, 4×4×4 k-mesh): 8 s on 4 vCPUs (AMD EPYC).", "Our DFT code, HSE06 single point with band energies (14 atoms, 3×3×3 k-mesh, bands at 2 k-points): 36 s on 16 vCPUs (AMD EPYC).", "Our DFT code, r²SCAN single point with band energies (14 atoms, 4×4×4 k-mesh, bands at 4 k-points): 10 s on 4 vCPUs (AMD EPYC).", "Our DFT code, r²SCAN DFPT Γ-point phonons, permittivity and Born charges with their ground state (14 atoms, 4×4×4 k-mesh, further k-points of its own for the field's response): 31 s on 16 vCPUs (AMD EPYC).", "pydefect, finite-size charge corrections, 12 runs: 2 to 4 s each on 4 vCPUs (AMD EPYC), summing to 30 s.", "Its runs, timed or not, include those on the perfect crystal, and the semilocal search for the defect's structures."]}}